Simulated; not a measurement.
{"layers_of": "Cp", "formula": "C5H5", "series": "Only the coverage changes.", "abbreviations": {"Cp": "cyclopentadienyl, C5H5"}, "face": "Ru(10-15)", "about": "Part of a network of reactions for the thermal atomic layer deposition of Ru on itself. The slab was cut from the crystal at rev-vdW-DF2's lattice (a = 2.711, c = 4.276 Å), and is 7.2 Å thick, with its lowest 50% of atoms held. It has narrow (0001) terraces, between steps of both close-packed sorts. In rev-vdW-DF2's tests of this slab with Cl, CO and an adatom, a finer k-mesh than the energies' moved an energy of adsorption by up to 0.01 eV (0.6%), a wider cell (where the site was the same) by 0.01 eV (0.6%), and more held layers by 0.13 eV (7.0%), where the percentages are of those energies' mean size.", "method": "Plane-wave PAW DFT in our DFT code. rev-vdW-DF2 made the structures and vibrations, from starts that learned potentials proposed, and r²SCAN+rVV10, optB88-vdW and RPBE are single points on those structures. optB88-vdW is close kin to rev-vdW-DF2, so their agreement shows little. RPBE has no dispersion, so it binds large fragments too weakly, to the slab and to each other. A star marks what is adsorbed. Energies are electronic, with no zero-point energy unless they say so. PET-MAD ran with D3 dispersion. The slab is Ru80, with its lowest 40 atoms held, in a cell of 1.35 nm² by 25 Å, with a dipole correction. Its k-mesh is 2×2 shifted for structures and 3×3 for energies, which are extrapolated from a Gaussian smearing of 0.2 eV. Each energy had a search for lower electronic states. rev-vdW-DF2's also tested for a magnet, and the other methods have spin only where it found one. Each layer is the lowest that was found with every copy whole and touching the slab, and with no atom of the slab over about 1.8 Å from its site. It has to repeat with the cell, so an order that doesn't fit is missed. Copies may not come within bonding distance, of about 1.25 single bonds, except by metal, Si or B atoms, or as bare P. Nothing here tests a layer against breaking up, or against a compound of the film. The cell holds only a few copies, and some counts can't pack evenly in it. So where the binding jumps, and by how much, depends on the cell as well as on the ligand. ", "known_errors": ["Against 9 binding energies of H, O and small molecules on Ru, Rh and Ir, derived from measurements, the mean absolute error was 0.33 eV (29% of the mean size) in rev-vdW-DF2, 0.49 (43%) in r²SCAN+rVV10, 0.33 (29%) in optB88-vdW and 0.29 (25%) in RPBE. In rev-vdW-DF2, all of them were too strong. RPBE's error is mostly that of NH₃ and two alkanes, which it binds too weakly or not at all. In rev-vdW-DF2, 7 differences between them of over 0.2 eV (0.61 on average) were 25% off, and 100% had the right sign. So rev-vdW-DF2 missed our pass mark (0.2 eV and 25%, with differences under 50% off and 85% right in sign). Trends between faces are barely tested. No measured case had a halogen, a precursor or a large ligand, or was on Mo or a compound.", "Against the 7 densest layers seen in vacuum on Ru and Rh, the mean absolute error was 0.10 of a layer (17% of the mean size) in rev-vdW-DF2, 0.14 (23%) in r²SCAN+rVV10, 0.10 (17%) in optB88-vdW and 0.08 (14%) in RPBE. Ours end where one more molecule binds by under 30 kT, partly at assumed temperatures, and Cl's and Br's were 56% and 31% too dense in rev-vdW-DF2, though slow sticking may limit the measured ones. Against 2 measured falls of binding with coverage on Ru, the mean absolute error was 0.18 eV (41% of the mean size) in rev-vdW-DF2, 0.15 (34%) in r²SCAN+rVV10, 0.18 (40%) in optB88-vdW and 0.07 (16%) in RPBE. So rev-vdW-DF2 met our pass mark (20% in the layers, and 0.2 eV and 50% in the falls). No measured case was of a large ligand, or on Mo or a compound.", "For 42 random fragments and faces, a search twice as long from another seed differed by 0.010 eV a copy on average over 216 counts (4% of their mean change with coverage), and 0.24 at worst, where no atom of the slab had moved by over 0.8 Å. Where one had, it was 0.037 eV a copy on average over 69 counts (11% of their mean change with coverage), and 0.23 at worst.", "In 54 random cases with no spin in the narrower cells, VASP's r²SCAN+rVV10 gave the changes in a copy's mean energy with coverage within 0.011 eV of this program's on average (2.4% of their mean size), and 0.05 eV at worst."], "search": "At each count the learned potential PET-MAD began 64 to 96 relaxations, of ordered and random arrangements and of changes to the lowest. Another learned potential also ranked the lowest, with short anneals. DFT relaxed up to 5 of each count, and a lower one may exist.", "reaction": "5 CH4(g) → (Cp)* + 7.5 H2(g)", "how_to_read": "A further copy's energy is the mean for those added since the row before. Structures have z from the clean slab's highest atom, and leave out H. Distances between copies leave out H.", "clean_face_in_rev-vdW-DF2": {"sides_Å": [[12.57, 0.0], [-1.17, 10.78]], "repeats_of_its_smallest_cell": 4, "work_function_eV": 4.87, "highest_atoms_Å": "Ru 11.09 9.38 -2.29; Ru 11.38 6.69 -2.30; Ru 11.67 3.99 -2.30; Ru 11.97 1.30 -2.30; Ru 3.05 8.51 -1.58; Ru 3.34 5.82 -1.58; Ru 3.63 3.12 -1.58; Ru 3.93 0.43 -1.58; Ru 9.04 7.80 -1.49; Ru 9.34 5.10 -1.49; Ru 9.63 2.41 -1.49; Ru 8.75 10.49 -1.49; Ru 0.99 6.92 -0.91; Ru 1.29 4.23 -0.91; Ru 1.58 1.53 -0.91; Ru 0.70 9.62 -0.91; Ru 6.67 8.90 -0.76; Ru 6.97 6.21 -0.76; Ru 7.26 3.52 -0.76; Ru 7.55 0.82 -0.76; Ru 11.30 8.04 -0.15; Ru 11.60 5.35 -0.15; Ru 11.89 2.65 -0.15; Ru 11.01 10.74 -0.15; Ru 4.74 7.33 0.00; Ru 5.03 4.64 0.00; Ru 5.32 1.94 0.00; Ru 4.44 10.03 0.00"}, "layers": [{"copies": 1, "per_nm²": 0.7, "each_further_copy_eV": {"rev-vdW-DF2": 3.3, "r²SCAN+rVV10": 3.78, "optB88-vdW": 3.41, "RPBE": 5.15, "range": "1.85 eV, 47% of their mean size (0.48 eV without RPBE)", "signs": "agree"}, "in_rev-vdW-DF2": {"copies_by_their_bonds": {"C to 1 Ru (×4); C to 2 Ru": 1}, "bonds_to_the_slab_Å": {"C–Ru": "2.14 to 2.48"}, "mean_bader_charge_e": -0.35, "work_function_eV": 4.39, "largest_move_of_a_slab_atom_Å": 0.09, "structure_Å": "C 5.74 7.28 1.88; C 5.02 6.03 2.05; C 5.95 4.92 1.89; C 7.25 5.51 1.52; C 7.12 6.93 1.51"}}, {"copies": 2, "per_nm²": 1.5, "each_further_copy_eV": {"rev-vdW-DF2": 3.54, "r²SCAN+rVV10": 4.01, "optB88-vdW": 3.6, "RPBE": 5.28, "range": "1.74 eV, 42% of their mean size (0.47 eV without RPBE)", "signs": "agree"}, "mean_of_all_copies_eV": {"rev-vdW-DF2": 3.42, "r²SCAN+rVV10": 3.89, "optB88-vdW": 3.51, "RPBE": 5.21}, "in_rev-vdW-DF2": {"copies_by_their_bonds": {"C to 1 Ru (×4); C to 2 Ru": 1, "C to 1 Ru (×5)": 1}, "bonds_to_the_slab_Å": {"C–Ru": "2.14 to 2.48"}, "to_the_nearest_other_copy_Å": "3.82", "mean_bader_charge_e": -0.34, "work_function_eV": 4.07, "largest_move_of_a_slab_atom_Å": 0.1, "structure_Å": "C 6.29 1.86 1.89; C 5.61 0.59 2.05; C 6.56 -0.49 1.89; C 7.85 0.13 1.51; C 7.68 1.55 1.51; C 0.11 4.85 1.93; C -1.21 5.40 2.06; C -2.12 4.33 1.85; C -1.40 3.06 1.91; C 0.01 3.39 1.93"}}, {"copies": 3, "per_nm²": 2.2, "each_further_copy_eV": {"rev-vdW-DF2": 3.56, "r²SCAN+rVV10": 4.04, "optB88-vdW": 3.63, "RPBE": 5.62, "range": "2.06 eV, 49% of their mean size (0.48 eV without RPBE)", "signs": "agree"}, "mean_of_all_copies_eV": {"rev-vdW-DF2": 3.47, "r²SCAN+rVV10": 3.94, "optB88-vdW": 3.55, "RPBE": 5.35}, "in_rev-vdW-DF2": {"copies_by_their_bonds": {"C to 1 Ru (×4); C to 2 Ru": 2, "C to 1 Ru (×4)": 1}, "bonds_to_the_slab_Å": {"C–Ru": "2.12 to 2.54"}, "to_the_nearest_other_copy_Å": "3.44 to 3.99", "mean_bader_charge_e": -0.39, "work_function_eV": 3.9, "largest_move_of_a_slab_atom_Å": 0.1, "structure_Å": "C -1.06 6.79 1.93; C -0.25 5.58 1.80; C 1.10 6.01 1.43; C 1.14 7.43 1.40; C -0.20 7.94 1.74; C 12.86 0.66 1.99; C 12.62 2.10 1.98; C 11.19 2.30 1.93; C 10.59 1.00 1.79; C 11.59 -0.01 1.99; C 5.76 7.28 1.89; C 5.03 6.03 2.06; C 5.96 4.92 1.89; C 7.26 5.50 1.52; C 7.14 6.92 1.51"}}, {"copies": 4, "per_nm²": 3.0, "each_further_copy_eV": {"rev-vdW-DF2": 3.8, "r²SCAN+rVV10": 4.27, "optB88-vdW": 3.89, "RPBE": 5.97, "range": "2.17 eV, 48% of their mean size (0.47 eV without RPBE)", "signs": "agree"}, "mean_of_all_copies_eV": {"rev-vdW-DF2": 3.55, "r²SCAN+rVV10": 4.02, "optB88-vdW": 3.63, "RPBE": 5.5}, "in_rev-vdW-DF2": {"copies_by_their_bonds": {"C to 1 Ru (×5)": 2, "C to 1 Ru (×4)": 1, "C to 1 Ru (×4); C to 2 Ru": 1}, "bonds_to_the_slab_Å": {"C–Ru": "2.12 to 2.47"}, "to_the_nearest_other_copy_Å": "3.21 to 3.36", "mean_bader_charge_e": -0.43, "work_function_eV": 3.73, "largest_move_of_a_slab_atom_Å": 0.12, "structure_Å": "C 5.23 6.72 2.11; C 5.42 5.26 2.08; C 6.77 5.03 1.65; C 7.43 6.29 1.39; C 6.46 7.33 1.70; C 0.22 5.65 1.70; C 0.94 6.91 1.40; C -0.03 7.99 1.70; C -1.30 7.41 2.03; C -1.14 5.96 2.03; C 13.34 0.70 1.75; C 13.18 2.17 1.75; C 11.80 2.46 2.07; C 11.12 1.20 2.13; C 12.06 0.12 2.07; C 6.41 -0.49 1.90; C 7.71 0.11 1.55; C 7.58 1.53 1.55; C 6.19 1.87 1.90; C 5.47 0.62 2.03"}}, {"copies": 5, "per_nm²": 3.7, "each_further_copy_eV": {"rev-vdW-DF2": 6.56, "r²SCAN+rVV10": 7.16, "optB88-vdW": 6.81, "RPBE": 9.61, "range": "3.05 eV, 40% of their mean size (0.60 eV without RPBE)", "signs": "agree"}, "mean_of_all_copies_eV": {"rev-vdW-DF2": 4.15, "r²SCAN+rVV10": 4.65, "optB88-vdW": 4.27, "RPBE": 6.32}, "in_rev-vdW-DF2": {"copies_by_their_bonds": {"C to 1 Ru (×5)": 2, "C to 1 Ru (×4); C to 2 Ru; H to 1 Ru": 1, "C to 1 Ru (×4)": 1, "C to 1 Ru (×4); C to 3 Ru": 1}, "bonds_to_the_slab_Å": {"C–Ru": "2.10 to 2.52", "H–Ru": "1.88"}, "to_the_nearest_other_copy_Å": "2.72 to 3.11", "mean_bader_charge_e": -0.51, "work_function_eV": 3.64, "largest_move_of_a_slab_atom_Å": 0.12, "structure_Å": "C 8.39 8.95 0.60; C 9.06 7.69 0.91; C 10.29 7.97 1.65; C 10.40 9.41 1.76; C 9.27 10.05 1.11; C 7.68 3.19 1.35; C 8.47 2.01 1.03; C 7.76 0.82 1.43; C 6.48 1.26 1.97; C 6.42 2.68 1.93; C 10.95 4.84 2.00; C 11.09 3.40 2.05; C 12.47 3.06 1.99; C 13.19 4.31 1.77; C 12.28 5.41 1.94; C 4.35 7.56 2.24; C 3.46 6.47 2.00; C 4.20 5.21 2.05; C 5.60 5.58 2.08; C 5.67 7.03 2.12; C 3.91 -0.28 1.43; C 2.54 -0.82 1.19; C 1.64 0.34 1.13; C 2.42 1.57 1.16; C 3.80 1.21 1.50"}}, {"copies": 6, "per_nm²": 4.4, "each_further_copy_eV": {"rev-vdW-DF2": 6.26, "r²SCAN+rVV10": 6.86, "optB88-vdW": 6.26, "RPBE": 8.85, "range": "2.59 eV, 37% of their mean size (0.60 eV without RPBE)", "signs": "agree"}, "mean_of_all_copies_eV": {"rev-vdW-DF2": 4.5, "r²SCAN+rVV10": 5.02, "optB88-vdW": 4.6, "RPBE": 6.75}, "in_rev-vdW-DF2": {"copies_by_their_bonds": {"C to 1 Ru (×3); C to 2 Ru (×2)": 2, "C to 1 Ru (×5)": 2, "C to 1 Ru (×2)": 1, "C to 1 Ru (×4)": 1}, "bonds_to_the_slab_Å": {"C–Ru": "2.05 to 2.50"}, "to_the_nearest_other_copy_Å": "2.72 to 3.02", "mean_bader_charge_e": -0.52, "work_function_eV": 3.82, "largest_move_of_a_slab_atom_Å": 0.18, "structure_Å": "C 8.65 4.93 0.71; C 9.99 5.15 1.30; C 10.61 3.83 1.47; C 9.69 2.79 0.97; C 8.35 3.47 0.88; C 7.76 8.89 0.88; C 8.10 10.33 0.67; C 9.42 10.52 1.31; C 10.03 9.20 1.46; C 9.09 8.18 0.94; C 3.59 5.73 3.12; C 4.29 6.90 2.77; C 5.51 6.54 2.12; C 5.56 5.07 2.11; C 4.35 4.61 2.74; C 0.57 0.55 1.82; C -0.04 1.84 2.05; C 0.86 2.87 1.66; C 2.07 2.23 1.17; C 1.89 0.82 1.27; C 6.27 -0.64 2.41; C 4.89 -0.35 2.13; C 4.76 1.11 2.19; C 6.04 1.65 2.52; C 6.95 0.58 2.65; C 0.41 8.25 1.61; C -0.55 7.27 2.02; C 0.00 5.95 1.80; C 1.33 6.13 1.25; C 1.60 7.53 1.15"}}, {"copies": 7, "per_nm²": 5.2, "each_further_copy_eV": {"rev-vdW-DF2": 8.04, "r²SCAN+rVV10": 8.82, "optB88-vdW": 7.86, "RPBE": 9.33, "range": "1.47 eV, 17% of their mean size (0.96 eV without RPBE)", "signs": "agree"}, "mean_of_all_copies_eV": {"rev-vdW-DF2": 5.01, "r²SCAN+rVV10": 5.56, "optB88-vdW": 5.07, "RPBE": 7.11}, "in_rev-vdW-DF2": {"copies_by_their_bonds": {"C to 1 Ru (×5)": 2, "C to 1 Ru": 2, "C to 1 Ru (×2); C to 2 Ru (×3)": 1, "C to 1 Ru (×2); C to 2 Ru (×3); H to 1 Ru": 1, "C to 2 Ru; H to 1 Ru": 1}, "bonds_to_the_slab_Å": {"C–Ru": "2.06 to 2.53", "H–Ru": "1.92 to 1.94"}, "to_the_nearest_other_copy_Å": "2.62 to 3.12", "mean_bader_charge_e": -0.45, "work_function_eV": 4.13, "largest_move_of_a_slab_atom_Å": 0.24, "structure_Å": "C 8.65 4.84 0.74; C 10.00 5.07 1.31; C 10.64 3.77 1.47; C 9.73 2.72 0.96; C 8.38 3.38 0.88; C 0.66 0.51 1.81; C 0.13 1.84 2.00; C 1.09 2.80 1.54; C 2.26 2.05 1.08; C 1.97 0.65 1.21; C 8.13 8.88 0.53; C 8.37 10.32 0.69; C 9.59 10.46 1.47; C 10.15 9.13 1.65; C 9.28 8.14 1.03; C 4.18 8.33 3.22; C 5.08 8.95 4.07; C 6.41 8.53 3.73; C 6.32 7.60 2.71; C 4.92 7.46 2.30; C 6.89 1.03 2.68; C 5.69 0.52 1.99; C 4.61 0.78 2.96; C 5.12 1.45 4.05; C 6.54 1.60 3.87; C 1.62 7.54 1.19; C 0.39 8.17 1.67; C -0.51 7.11 2.03; C 0.13 5.83 1.79; C 1.46 6.13 1.27; C 4.15 4.93 4.09; C 5.56 5.14 4.24; C 6.20 4.61 3.14; C 5.20 4.05 2.22; C 3.92 4.26 2.91"}}], "denser_layers": "The search stopped once further copies bound over 3.5 eV more weakly than a lone one on PET-MAD. Beyond 6 in the cell further copies bind over 3.5 eV more weakly than a lone one in rev-vdW-DF2, so those rows are forced packings. A real layer may saturate well before that.", "unevenness": "In rev-vdW-DF2 these counts lie above patches of a thinner and a denser layer: 5 (0.15 eV a cell). Either the copies gather into islands, or the cell or the search missed a lower arrangement.", "whether_the_methods_agree_on_further_copies": {"margin_eV": 0.05, "on_each_member's_sign": {"agree": 7, "disagree": 0}, "on_each_pair's_order": {"agree": 19, "disagree": 1, "too_close_to_tell": 1}}, "run_times": ["a search for a fragment's layers with the learned potential PET-MAD (160 atoms): 3,146 s on 16 vCPUs (AMD EPYC).", "anneals by molecular dynamics, and relaxations with a learned potential, and not DFT, 7 runs (90 to 150 atoms): 70 to 131 s each on one shared H100.", "relaxations with a learned potential, and not DFT, 7 runs (90 to 150 atoms): 2 to 3 s each on one shared H100.", "rev-vdW-DF2 relaxation of a slab in our DFT code, 31 runs (80 to 150 atoms): 45 to 887 s each on 16 vCPUs (AMD EPYC).", "rev-vdW-DF2 single point on a slab in our DFT code, with a search for lower electronic states, 9 runs (80 to 150 atoms): 31 to 836 s each on 16 vCPUs (AMD EPYC).", "r²SCAN+rVV10 single point on a slab in our DFT code, with a search for lower electronic states, 8 runs (80 to 150 atoms): 170 to 360 s each on 16 vCPUs (AMD EPYC).", "optB88-vdW single point on a slab in our DFT code, with a search for lower electronic states, 8 runs (80 to 150 atoms): 45 to 144 s each on 16 vCPUs (AMD EPYC).", "RPBE single point on a slab in our DFT code, with a search for lower electronic states, 8 runs (80 to 150 atoms): 39 to 101 s each on 16 vCPUs (AMD EPYC)."]}